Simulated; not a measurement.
{"formula": "MgNpBr6", "space_group": "C2/m", "property": "refractive index and optical absorption", "method": {"name": "r²SCAN+rVV10 by independent particles, moved to HSE06's gap, without excitons, local fields, phonons or spin–orbit coupling", "program": "dft", "known_error": "We have no test on magnets, and in our tests on 54 other crystals with direct gaps over 1.2 eV, it missed the refractive index measured below the gap by 3% on average."}, "notes": ["In a magnet one shift for all transitions is crude, and those within an ion's own shell, which colour many such crystals, are missing. Local fields would lower the index and the absorption most for light polarised perpendicular to its layers. In our tests on four layered semiconductors, that index less the one within the layers was 0.2 to 0.6 too high, so a large birefringence may be half the real one, and a small one many times too small or of the wrong sign. With Np, spin–orbit coupling could lower the edge by anything from almost nothing to about 1.2 eV, and no value from this spectrum is corrected for that. If p, d or f levels of Np form a band edge, spin–orbit coupling mixes them, which can brighten a weak or forbidden transition, though not one that parity forbids, and can shrink the spread between polarisations. r²SCAN+rVV10 misplaces the f levels of Np, so the transitions from or to them are unreliable.", "Spin–orbit coupling, which is left out, splits a partly filled f shell, and may change the gap and this spectrum markedly.", "The onsets share the error of HSE06's gap. We have no test on such magnets, and in our tests on four magnetic dioxides of actinides HSE06 missed the measured gap by 0.3 eV on average.", "The remaining notes are on the crystal's structure and ground state.", "A partly filled 5f shell has several states in r²SCAN, and a calculation can end in one that is up to 0.1 eV per atom above the lowest, with another gap and another ranking of the magnetic orders.", "The ground state's moments on neptunium are the spins alone, without the orbital moments that spin–orbit coupling brings. The real moments on neptunium, and their order, may be quite different, or they may vanish.", "r²SCAN puts the filled 5f levels of neptunium too high and the empty ones too low, so the real gap may be much wider than r²SCAN's, as it was by 1.5 to 2 eV in our tests of three dioxides.", "r²SCAN+rVV10 can choose the wrong magnetic order, or give one to a crystal that really has none."], "values": {"refractive_index_at_long_wavelengths": 1.95, "electronic_permittivity": 3.79, "refractive_index_at_589_nm": 2.02, "refractive_index_at_589_nm_by_polarisation": {"along b": 1.96, "at 52° from c": 2.03, "at 34° from a": 2.06}, "birefringence_at_long_wavelengths": 0.074, "birefringence_at_589_nm": 0.097, "abbe_number": 16, "onset_of_direct_absorption_at_1_per_μm_eV": 2.98, "onset_above_band_gap_eV": 0.22, "onset_of_direct_absorption_at_10_per_μm_eV": 3.42, "direct_absorption_at_589_nm_per_μm": 0, "efficiency_of_an_ideal_solar_cell_0.5_μm_thick_by_direct_absorption_percent": 4.1}, "structure": {"cell": {"a": 6.722, "b": 11.662, "c": 6.722, "beta": 108.54}, "sites": [["Mg", "2a", 0, 0, 0], ["Np", "2d", 0, 0.5, 0.5], ["Br", "4i", 0.2507, 0, 0.7518], ["Br", "8j", 0.2381, 0.161, 0.2403]], "relaxed_in": "r²SCAN+rVV10", "starting_structure": "a calculated one from the Alexandria database"}, "ground_state": {"method": "r²SCAN+rVV10", "program": "dft", "energy_above_hull_meV_per_atom": 20, "magnetic_order": "antiferromagnetic"}, "notes_on_the_results": {"notes": ["Every transition is moved up by 1.30 eV, which makes the least direct gap 2.83 eV, as in HSE06. The band gap in HSE06 is 2.76 eV, and without phonons nothing is absorbed between the two.", "The transition across r²SCAN+rVV10's least direct gap is forbidden or nearly so: its Kane energy 2|p|²/m is under 0.01 eV. The first transition at that point whose mean Kane energy is 1 eV or more lies 3.06 eV higher.", "Some polarisation reaches 1 per μm at 2.95 eV, and at 3.26 eV all of them do, a spread of 0.31 eV. The first polarisation lies at 42° from b and the last at 51° from c, 54° apart. In between, the strongest absorption falls back to 0.75 per μm, at 3.12 eV.", "Up to 10 eV, the mean ε₂, smoothed by 0.1 eV, has 5 peaks, of which the lowest in energy and the most prominent are 1.2 at 3.5 eV, 2.1 at 5.3 eV, 4.5 at 6.0 eV and 3.5 at 7.5 eV.", "Sunlight (AM1.5G) offers 3.4 mA/cm² above the band gap of 2.76 eV, of which a film 500 nm thick on a mirror, with no reflection at its front, absorbs 1.8 by direct transitions. With only the radiative loss of a perfect absorber with that gap, a film's efficiency would be 4.1%."]}, "run_times": {"this_property": ["HSE06 single point with band energies, 2 runs (16 atoms, 18 k-points, bands at 6 k-points, spin-polarised): 7.8 to 9.8 min each on 16 vCPUs (Intel Xeon).", "PBEsol+U single point, 2 runs (16 atoms, 8 k-points, spin-polarised): 37 s to 4.4 min each on 4 vCPUs (Intel Xeon).", "PBEsol+U search for the lowest filling of the orbitals (16 atoms, 8 k-points, spin-polarised, light settings): 7.4 min on 4 vCPUs (Intel Xeon).", "r²SCAN+rVV10 single point with independent-particle optics, 2 runs (16 atoms, 90 k-points, spin-polarised): 8.9 min (1 k-point for the optics, 55 empty bands) and 25 min (111 empty bands, k·p interpolation between the k-points) on 16 vCPUs (Intel Xeon).", "Together these used 15 vCPU-hours."]}}